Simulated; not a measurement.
{"title": "Selective deposition: binding and first reactions of HfCp(NMe₂)₃ [(cyclopentadienyl)tris(dimethylamido)hafnium] on amorphous HfO₂ with 6.7 F per nm²", "notation": "A star marks what is bound to the surface. Cp is cyclopentadienyl and NMe₂ is dimethylamido.", "series": [{"series": "Selective deposition: HfCp(NMe₂)₃ [(cyclopentadienyl)tris(dimethylamido)hafnium] on each surface", "what_changes": "the surface"}, {"series": "Selective deposition: each precursor on amorphous HfO₂ with 6.7 F per nm²", "what_changes": "the precursor"}], "method": {"slab": "The slab was cut from a glass that the learned potential PET-MAD-S 1.6 quenched from the melt, and that r²SCAN+rVV10 relaxed to zero stress. Its lower part is held, and carries three split water molecules. That potential placed the water, and annealed the slab, and r²SCAN+rVV10 then chose among several forms. The top's F atoms took the places of the hydroxyls from four split water molecules. For this record DFT relaxed all but the 49 held atoms of the slab's 97 (Hf₂₈H₆O₅₅F₈), in a periodic cell of 11.05 by 10.82 Å at 92° (1.19 nm²) that is 35 Å high.", "dft": "Plane-wave PAW DFT, with a cutoff of 570 eV (around which the plane waves fade out), the Γ point alone, Gaussian smearing of 0.01 eV and a dipole correction. Each gas is one molecule in a box, at the same cutoff. Structures were converged on r²SCAN+rVV10's own forces, to 0.03 eV/Å unless a doubt says otherwise, by our optimiser, in which a learned potential only chooses the next point. Each energy is then a single point with a search for lower electronic states, magnetic ones included. The values in HSE06-D3(BJ), optB88-vdW, rev-vdW-DF2 and ωB97M-V are such single points on r²SCAN+rVV10's structures, and not those methods' own minima or saddles.", "search_for_poses": "Poses of the whole molecule were proposed by the learned potential PET-MAD-S 1.6.0 and another learned potential, from 240 starts and by brief heating. DFT relaxed 6 of the lowest. The bound state is the lowest that stayed whole, of those and of the reactions' own starts, and a lower one may exist.", "search_for_reactions": "The sorts of reaction were chosen by rule, from the molecule's groups and the face's sites. Each was searched with the potential PET-MAD (PET-MAD-S 1.6, learned from r²SCAN without spin), with D3(BJ) added, from many docked starts at a few sites of each kind and from the lowest poses, by climbing from half-made bonds and by driving them. A second search with a learned potential proposed further paths. DFT followed the likeliest paths of the likeliest sorts, going by their tops and by how firmly their products are held. A product is its own path's, and a lower one may lie at another site. A saddle has a negative curvature in DFT, and was followed down on both sides. No barrier was searched for between the gas, the bound state and a path's own start. A lower path, or another reaction altogether, may exist.", "warnings": "The optimiser's points go through the program's interface for dynamics, which can warn of a trajectory's energy whenever the search jumps to an unrelated structure. A real change of electronic state at a given structure shows against its single point, and is then listed as a doubt.", "states": "All of these are r²SCAN+rVV10's, unless a key names another method. An atom's number is its place in the cell, and a bonded neighbour is any atom within about 1.3 times the sum of the covalent radii, which at a saddle can be a mere contact. Energies count from the surface before the step, with any arriving gas far away. An imaginary wavenumber is from DFT's curvature along a direction that the optimiser's model gave, so its size is a lower limit. A slab's gap and edges are those of the whole thin slab at its k-points, surface states and underside included, so they aren't the material's own. Where a molecule has no bound empty level, its LUMO is a state of its box. The dipole is the whole cell's, and is positive where its positive end is on top. Positions are those of the molecule and the atoms that hold it, with the vacuum along +z."}, "known_errors": ["This method's transition states missed our check against measurements: r²SCAN+rVV10 put 18 of 19, mostly of small molecules on silicon and metals, lower against the gas than experiments do, and was off by 0.38 eV on average (76% of their mean size, or 3.7 decades in a rate at 250 °C), and rev-vdW-DF2 by 0.30 eV (59%). A second check judged r²SCAN+rVV10's mean errors by pass marks that we fixed beforehand. Its measurements are mostly of small molecules, and its desorptions mostly of weakly bound ones, near 200 K. The 55 free-energy barriers to desorption from metals were 22% off, mostly too high, which passes, but is no better than guessing one value for all (rev-vdW-DF2 was 30% off, mostly too low, and misses). Without Au and Ag r²SCAN+rVV10's error is 32%, which would miss. The 31 on bare oxides and graphite were 18% off, which passes (rev-vdW-DF2 was 29% off, and misses). The 20 prefactors of desorption were 1.5 decades off, mostly too high, which only just passes, but is no better than guessing one value for all. The 16 free-energy barriers to a first reaction on metals were 26% off, mostly too low, which misses (rev-vdW-DF2 was 26% off, mostly too low, and misses). The 14 free-energy barriers to a layer's decomposition on metals were 51% off, mostly too high, which misses, and is no better than guessing one value for all (rev-vdW-DF2 was 50% off, and misses). The worst was four times too high, in a perfect layer that left its fragments no free site, and 3 more layers gave no value. The 10 chances that a precursor reacts at a collision were 4.2 decades off, too high in 8, which misses, and is no better than guessing one value for all (rev-vdW-DF2 was 4.0 decades off, too high in 8, and misses). About half of those references are our estimates from the dose that saturates a face, whereas the calculation is for its best site. The 12 chances that H₂ or CH₄ reacts at a collision with a metal were 1.6 decades off, too high in 12, which passes (rev-vdW-DF2 was 1.0 decades off, too high in 10, and passes). The 43 full layers' densities were 27% off, which misses. On metals the outcome was right for 42 of 43 molecules that react on heating, and 18 of 27 that leave whole, which misses. Another 5 of its slowest cases hadn't ended. No rate was checked for a precursor of Mo, Ru or Hf, on a native oxide, or for any precursor on a layer.", "In r²SCAN+rVV10, 39 bound states moved by 0.02 eV on average (1% of the binding), and by 0.2 eV at most. The tops of 34 fastest reactions moved by 0.11 eV (11% of the barrier): four were lower by 0.1 to 0.5 eV, and three were higher, the worst by 0.8 and 1.2 eV. Once a slower reaction's top fell by 0.5 eV, which made it the fastest. Both searches share their potentials and their rules for sites, so they can miss the same path.", "Outside the rates, energies are electronic ones, extrapolated to no smearing, with no zero-point, thermal or entropy terms and no spin–orbit coupling. They hold for this slab and coverage, and the slab's size wasn't varied for this case.", "The face is one ideal slab, without steps, defects or impurities other than any that its description names, and it carries one such molecule in each cell.", "These are calculated steps on ideal slabs, and no forecast of whether or where a film grows, even where the methods agree. A rule that we built on such steps called 22 of 50 published cases of selective deposition rightly (44%), where always saying “no selectivity” gets 25.", "The fluorinated HfO₂ slab isn't in its lowest form. The values here count from the slab as it was prepared, unless they say otherwise."], "doubts": ["This is one patch of 1.2 nm² of one glass, whose sites differ from each other and from other patches'."], "binding": {"value": {"quantity": "adsorption energy, which is negative where it binds. With its sign turned it's the barrier to desorption, if none lies in the way of adsorption", "eV": {"r²SCAN+rVV10": -2.39, "HSE06-D3(BJ)": -2.43, "optB88-vdW": -2.21, "rev-vdW-DF2": -1.76, "ωB97M-V": -2.56}, "agreement": "The slab's 5 methods with dispersion agree on the sign, and span 0.80 eV, or 33% of r²SCAN+rVV10's value."}, "relaxed_poses_above_the_lowest_in_r²SCAN+rVV10_eV": "0.00, 0.00, 0.13, 0.13, 0.48, 0.55. These are the relaxations' own energies, before any search for a lower magnetic state.", "held_by": "1 bond between its Hf and the face's F and 2 bonds between its N and the face's Hf", "shortest_distances_Å": {"its Hf to the face's F": 2.24, "its N to the face's Hf": 2.45}, "its_most_stretched_bond": "Hf–N, by 10%", "states": {"the surface alone": {"bonded_neighbours_Å": {"Hf74": "O51 1.96, O66 2.03, O58 2.03, F82 2.16, F72 2.18, F95 2.25, F77 2.43", "F77": "Hf73 2.05, Hf74 2.43"}, "bader_charges_e": {"Hf74": 2.78, "F77": -0.78}, "gap_eV": {"r²SCAN+rVV10": 4.34, "HSE06-D3(BJ)": 5.45}, "band_edges_from_the_vacuum_eV": {"r²SCAN+rVV10": {"highest_filled": -7.09, "lowest_empty": -2.74}, "HSE06-D3(BJ)": {"highest_filled": -7.78, "lowest_empty": -2.34}}, "dipole_e_Å": -0.4}, "the free molecule": {"bonded_neighbours_Å": {"Hf98": "N128 2.04, N110 2.04, N119 2.05, C102 2.51, C101 2.54, C103 2.54, C99 2.55, C100 2.56", "N119": "C118 1.45, C120 1.45, Hf98 2.05"}, "bader_charges_e": {"Hf98": 2.35, "N119": -1.26}, "homo_lumo_gap_eV": {"r²SCAN+rVV10": 3.82, "HSE06-D3(BJ)": 4.59}}, "the bound molecule": {"bonded_neighbours_Å": {"Hf74": "O51 2.01, O66 2.04, O58 2.04, F72 2.20, F82 2.23, F95 2.31, F77 2.71, N119 2.45", "F77": "Hf73 2.08, Hf98 2.24, Hf74 2.71", "Hf98": "N128 2.07, N110 2.14, N119 2.26, F77 2.24, C102 2.51, C103 2.53, C101 2.54, C99 2.57, C100 2.58, C118 2.68", "N119": "C120 1.48, C118 1.49, Hf98 2.26, Hf74 2.45"}, "bader_charges_e": {"Hf74": 2.75, "F77": -0.79, "Hf98": 2.39, "N119": -1.23, "sum over the atoms from the gas": 0.19}, "gap_eV": {"r²SCAN+rVV10": 3.79, "HSE06-D3(BJ)": 4.75}, "dipole_e_Å": 0.46}}, "vibrations": {"method": "r²SCAN+rVV10, harmonic, with imaginary wavenumbers written as negative", "moving_atoms": "C11H23FHfN3O", "zero_point_energy_less_the_reactants_eV": 0.2, "wavenumbers_per_cm": [3253, 3242, 3238, 3228, 3218, 3163, 3148, 3147, 3143, 3127, 3115, 3076, 3069, 3063, 3014, 3002, 2998, 2976, 2959, 2937, 2929, 2878, 2797, 1519, 1518, 1508, 1505, 1500, 1492, 1488, 1488, 1477, 1472, 1471, 1468, 1459, 1456, 1454, 1452, 1448, 1435, 1419, 1413, 1409, 1398, 1288, 1277, 1237, 1209, 1168, 1160, 1157, 1149, 1149, 1128, 1117, 1108, 1102, 1092, 1089, 1085, 1079, 1055, 1051, 1035, 1030, 981, 932, 920, 918, 872, 865, 864, 839, 828, 826, 629, 623, 609, 562, 515, 507, 506, 475, 453, 445, 395, 368, 350, 344, 336, 334, 322, 315, 298, 289, 284, 272, 266, 258, 245, 233, 231, 224, 220, 214, 196, 181, 164, 156, 140, 136, 119, 98, 86, 84, 60, 57, 45, 35]}, "positions_Å": "Hf73 7.89 0.27 15.27; Hf74 4.61 1.59 16.01; F77 6.50 -0.21 16.74; Hf98 7.23 0.51 18.73; C99 8.87 0.91 20.67; C100 8.35 2.18 20.35; C101 6.97 2.18 20.64; C102 6.64 0.90 21.14; C103 7.82 0.11 21.16; H104 9.90 0.61 20.57; H105 8.92 3.01 19.98; H106 6.30 3.01 20.50; H107 5.67 0.57 21.48; H108 7.89 -0.91 21.49; C109 8.20 2.87 17.32; N110 8.58 1.45 17.38; C111 10.03 1.38 17.56; H112 8.76 3.47 18.04; H113 8.38 3.29 16.33; H114 7.13 3.02 17.52; H115 10.39 0.35 17.60; H116 10.56 1.87 16.73; H117 10.34 1.91 18.48; C118 4.68 -0.31 18.72; N119 5.08 1.07 18.35; C120 4.29 2.00 19.20; H121 4.68 -1.00 17.88; H122 5.33 -0.75 19.52; H123 3.67 -0.33 19.15; H124 4.40 1.78 20.26; H125 4.60 3.03 19.03; H126 3.23 1.92 18.95; C127 7.29 -2.56 18.15; N128 8.02 -1.40 18.62; C129 9.27 -1.88 19.18; H130 7.95 -3.15 17.48; H131 7.02 -3.25 18.96; H132 6.40 -2.29 17.60; H133 9.93 -1.07 19.47; H134 9.81 -2.48 18.44; H135 9.11 -2.53 20.06"}, "reactions": [{"sort": "scission of its Hf–NMe₂ bond", "equation": "HfCp(NMe₂)₃ → Hf(C₅H₅)(NMe₂)₂* + NMe₂*", "reacting_bonds": {"where_the_path's_search_began": "with the molecule's Hf brought to a F atom bonded to two Hf, and its N to a Hf atom bonded to one F and five O, across the bond between those", "bonds_to_form": ["Hf98–F77", "N110–Hf73"], "bonds_to_break": ["Hf98–N110"], "bonds_free_to_break_or_stay": ["F77–Hf73"]}, "outcome": "No barrier was found along this path. DFT followed it downhill to the reacted state. It starts 1.39 eV below the reactants apart, with the gas's nearest atom 2.2 Å from one of the surface's. That took a rough scan of the bonds' lengths out of a shallow minimum, which rose by no more than 0.05 eV. The product has a lower form, which a learned potential found and DFT relaxed, and the way to it wasn't calculated. The reaction energy is that form's.", "doubts": ["Some of these results are doubtful; see the notes after them."], "values": [{"quantity": "reaction energy with all the products on the surface, from the reactants apart", "eV": {"r²SCAN+rVV10": -2.5, "HSE06-D3(BJ)": -2.61, "optB88-vdW": -2.41, "rev-vdW-DF2": -1.97, "ωB97M-V": -2.62}, "agreement": "The slab's 5 methods with dispersion agree on the sign, and span 0.65 eV, or 26% of r²SCAN+rVV10's value."}], "states": [{"state": "the path's start", "is": "a minimum", "energy_eV": -1.39, "lengths_Å": {"Hf98–F77": 2.2, "N110–Hf73": 2.28, "Hf98–N110": 2.48, "F77–Hf73": 3.39}, "bonded_neighbours_Å": {"Hf73": "O59 1.98, O63 2.05, O76 2.07, O66 2.13, O67 2.43, N110 2.28", "F77": "Hf74 2.04, Hf98 2.20", "Hf98": "N128 2.02, N119 2.07, N110 2.48, F77 2.20, C100 2.52, C101 2.54, C102 2.55, C103 2.56, C99 2.57", "N110": "C109 1.48, C111 1.48, Hf73 2.28, Hf98 2.48"}, "bader_charges_e": {"Hf73": 2.66, "F77": -0.79, "Hf98": 2.42, "N110": -1.25, "sum over the atoms from the gas": 0.16}, "gap_eV": {"r²SCAN+rVV10": 2.57, "HSE06-D3(BJ)": 3.53}, "dipole_e_Å": -0.02}, {"state": "the path's end", "is": "a minimum", "energy_eV": -1.98, "lengths_Å": {"Hf98–F77": 2.04, "N110–Hf73": 2.18, "Hf98–N110": 4.56, "F77–Hf73": 4.64}, "bonded_neighbours_Å": {"Hf73": "O59 1.93, O63 2.05, O76 2.11, O66 2.17, O67 2.41, N110 2.18, C111 2.86", "F77": "Hf98 2.04, Hf74 2.19", "Hf98": "N128 2.00, N119 2.03, F77 2.04, C101 2.46, C100 2.48, C102 2.49, C99 2.53, C103 2.54, C129 2.78", "N110": "C109 1.46, C111 1.47, Hf73 2.18, Hf74 2.46"}, "bader_charges_e": {"Hf73": 2.63, "F77": -0.77, "Hf98": 2.41, "N110": -1.26, "sum over the atoms from the gas": 0.24}, "gap_eV": {"r²SCAN+rVV10": 3.66, "HSE06-D3(BJ)": 4.62}, "dipole_e_Å": 0.57, "other_bonds_since_the_reactants": "Hf73–C111 and Hf74–N110 formed"}, {"state": "the settled product", "bonded_neighbours_Å": {"Hf73": "O59 1.95, O63 2.05, O76 2.09, O66 2.20, O67 2.39, N110 2.16, C111 2.85", "F77": "Hf74 2.06, Hf98 2.16", "Hf98": "N128 2.03, N119 2.05, F77 2.16, F95 2.40, F82 2.51, C100 2.53, C101 2.53, C102 2.54, C99 2.57, C103 2.57", "N110": "C109 1.47, C111 1.48, Hf73 2.16, Hf74 2.43"}, "bader_charges_e": {"Hf73": 2.64, "F77": -0.77, "Hf98": 2.46, "N110": -1.28}, "gap_eV": {"r²SCAN+rVV10": 2.44, "HSE06-D3(BJ)": 3.38}, "dipole_e_Å": -0.05}], "positions_Å": {"the settled product": "O59 6.98 -0.37 13.51; O63 8.84 1.80 14.31; O66 6.47 1.92 14.98; O67 8.18 -2.14 14.91; Hf73 7.84 0.21 15.15; Hf74 4.80 1.59 16.00; O76 9.86 -0.30 15.34; F77 4.49 1.56 18.03; Hf98 2.51 1.24 18.85; C99 11.20 1.49 17.86; C100 11.35 0.15 18.27; C101 0.39 0.15 19.68; C102 0.33 1.48 20.13; C103 11.22 2.32 18.99; H104 11.09 1.82 16.83; H105 11.42 -0.72 17.62; H106 0.53 -0.72 20.31; H107 0.40 1.80 21.15; H108 11.14 3.40 18.99; C109 6.10 -1.03 17.55; N110 6.58 0.20 16.90; C111 7.38 1.00 17.85; H112 6.93 -1.66 17.89; H113 5.48 -0.78 18.42; H114 5.49 -1.60 16.85; H115 7.76 1.91 17.36; H116 6.77 1.33 18.70; H117 8.24 0.44 18.24; C118 3.53 -0.48 21.25; N119 3.25 -0.39 19.83; C120 3.03 -1.72 19.30; H121 3.66 0.51 21.69; H122 2.71 -0.98 21.79; H123 4.44 -1.07 21.45; H124 2.23 -2.25 19.84; H125 2.76 -1.70 18.25; H126 3.93 -2.35 19.39; C127 2.41 3.74 20.90; N128 3.06 2.64 20.21; C129 4.48 2.67 20.56; H130 2.90 4.69 20.65; H131 1.36 3.82 20.64; H132 2.49 3.61 21.99; H133 5.00 1.77 20.24; H134 4.59 2.74 21.65; H135 4.98 3.54 20.12"}, "notes_on_the_results": {"doubts": ["Its path starts from a shallow minimum 0.99 eV above the bound molecule in r²SCAN+rVV10, so a molecule that has settled needs at least that much."]}}, {"sort": "a swap of its NMe₂ for the face's F", "equation": "F* + HfCp(NMe₂)₃ → NMe₂* + Hf(C₅H₅)F(NMe₂)₂", "reacting_bonds": {"where_the_path's_search_began": "in place of a F atom bonded to one Hf", "bonds_to_form": ["Hf98–F97", "N119–Hf55"], "bonds_to_break": ["Hf98–N119"], "bonds_free_to_break_or_stay": ["F97–Hf55"]}, "outcome": "One saddle was found on the path.", "doubts": ["Some of these results are doubtful; see the notes after them."], "values": [{"quantity": "barrier, from the bound molecule to the highest saddle", "eV": {"r²SCAN+rVV10": 1.13, "HSE06-D3(BJ)": 1.12, "optB88-vdW": 0.9, "rev-vdW-DF2": 0.81, "ωB97M-V": 1.21}, "agreement": "The slab's 5 methods with dispersion span 0.40 eV, or 35% of r²SCAN+rVV10's value."}, {"quantity": "energy of the highest saddle, from the reactants apart", "eV": {"r²SCAN+rVV10": -1.25, "HSE06-D3(BJ)": -1.32, "optB88-vdW": -1.31, "rev-vdW-DF2": -0.95, "ωB97M-V": -1.35}, "agreement": "The slab's 5 methods with dispersion agree on the sign, and span 0.40 eV, or 32% of r²SCAN+rVV10's value."}, {"quantity": "reaction energy with all the products on the surface, from the reactants apart", "eV": {"r²SCAN+rVV10": -1.68, "HSE06-D3(BJ)": -1.84, "optB88-vdW": -1.75, "rev-vdW-DF2": -1.3, "ωB97M-V": -1.87}, "agreement": "The slab's 5 methods with dispersion agree on the sign, and span 0.57 eV, or 34% of r²SCAN+rVV10's value."}, {"quantity": "reaction energy with the by-product in the gas, from the reactants apart", "eV": {"r²SCAN+rVV10": -0.23, "HSE06-D3(BJ)": -0.23, "optB88-vdW": -0.22, "rev-vdW-DF2": -0.19, "ωB97M-V": -0.21}, "agreement": "The slab's 5 methods with dispersion agree on the sign, and span 0.04 eV, or 17% of r²SCAN+rVV10's value."}, {"quantity": "desorption energy of the by-product, which includes the surface's relaxation afterwards, with no barrier searched for", "eV": {"r²SCAN+rVV10": 1.45, "HSE06-D3(BJ)": 1.6, "optB88-vdW": 1.53, "rev-vdW-DF2": 1.11, "ωB97M-V": 1.66}, "agreement": "The slab's 5 methods with dispersion agree on the sign, and span 0.55 eV, or 38% of r²SCAN+rVV10's value."}], "states": [{"state": "the saddle", "is": "a saddle", "energy_eV": -1.25, "lengths_Å": {"Hf98–F97": 2.04, "N119–Hf55": 2.1, "Hf98–N119": 3.3, "F97–Hf55": 2.13}, "angles_deg": {"N119–Hf98–F97": 57, "Hf55–F97–Hf98": 133, "Hf98–N119–Hf55": 87, "F97–Hf55–N119": 82}, "imaginary_wavenumber_per_cm": 24, "bonded_neighbours_Å": {"Hf55": "O81 2.03, F72 2.10, F97 2.13, F96 2.13, F70 2.15, F94 2.22, N119 2.10", "F97": "Hf98 2.04, Hf55 2.13", "Hf98": "N110 2.01, N128 2.02, F97 2.04, C103 2.47, C102 2.48, C99 2.49, C100 2.54, C101 2.54, C109 2.84", "N119": "C120 1.45, C118 1.45, Hf55 2.10"}, "bader_charges_e": {"Hf55": 2.78, "F97": -0.78, "Hf98": 2.41, "N119": -1.25}, "gap_eV": {"r²SCAN+rVV10": 3.26, "HSE06-D3(BJ)": 4.25}, "dipole_e_Å": 0.57}, {"state": "the path's end", "is": "a minimum", "energy_eV": -1.68, "lengths_Å": {"Hf98–F97": 2.02, "N119–Hf55": 2.05, "Hf98–N119": 4.38, "F97–Hf55": 2.18}, "bonded_neighbours_Å": {"Hf55": "N119 2.05, O81 2.07, F72 2.09, F96 2.13, F70 2.16, F97 2.18, F94 2.21", "F97": "Hf98 2.02, Hf55 2.18", "Hf98": "N110 2.01, N128 2.06, F97 2.02, C102 2.48, C101 2.49, C103 2.50, C99 2.50, C100 2.50, C109 2.86", "N119": "C120 1.44, C118 1.45, Hf55 2.05"}, "bader_charges_e": {"Hf55": 2.76, "F97": -0.78, "Hf98": 2.42, "N119": -1.23}, "gap_eV": {"r²SCAN+rVV10": 3.2, "HSE06-D3(BJ)": 4.2}, "dipole_e_Å": 0.49}, {"state": "the surface after the step", "is": "a minimum", "lengths_Å": {"N119–Hf55": 2.01}, "bonded_neighbours_Å": {"Hf55": "O81 1.98, N119 2.01, F72 2.07, F96 2.13, F70 2.15, F94 2.19", "N119": "C120 1.45, C118 1.46, Hf55 2.01"}, "bader_charges_e": {"Hf55": 2.7, "N119": -1.25}, "gap_eV": {"r²SCAN+rVV10": 3.35, "HSE06-D3(BJ)": 4.37}, "band_edges_from_the_vacuum_eV": {"r²SCAN+rVV10": {"highest_filled": -5.42, "lowest_empty": -2.07}, "HSE06-D3(BJ)": {"highest_filled": -6.04, "lowest_empty": -1.67}}, "dipole_e_Å": 0.04}], "notes_on_the_results": {"doubts": ["At the saddle none of the step's own bonds is clearly forming or breaking: each is either well beyond a bond's length or little changed by the unstable mode, in which H132 moves most. So it's either a very loose saddle or that of another motion on the way, such as a group's turning. Values that rest on it are this path's, and a better path may lie lower."]}}], "rates": {"about": "Rates are by transition-state theory, from each named method's energies on r²SCAN+rVV10's structures, with a value for each temperature. The spread is the range of the methods' logarithms. rev-vdW-DF2 and optB88-vdW are close kin, so their agreement shows little. Gases are ideal, with their translation, rigid rotation, symmetry number and spin. Calculated vibrations are r²SCAN+rVV10's harmonic ones, of the whole molecule and of the surface's light atoms that it engages. A small imaginary one counts as real, and any under 50 cm⁻¹ is raised to that. Every site is taken to cover 0.2 nm², to match the calculated one, to ignore its neighbours and to trap each molecule that strikes it while it's empty. Desorption follows from that by detailed balance. “At once” marks a constant over kT/h, about 10¹³ s⁻¹, where this theory fails and no spread is given. A reaction's rate is how fast an unreacted site is converted for good, if that were its only reaction. A product can fall back until its by-product leaves, or until a further step uses it up, which is assumed to take a second. Only the time that a site spends unreacted is counted, so a rate can exceed that step's. A reaction with no barrier, whose product lies below the bound molecule, is taken straight from the gas, with no wait as that molecule, so its rate is an upper limit. The rate includes the wait for a molecule, so it can't exceed the collisions, and methods that all reach that limit may still differ on the barrier. Tunnelling, other conformers and a weakly bound molecule's free gliding are left out, so the spread isn't the whole error. These are single steps on an ideal face, and not rates of growth.", "celsius": [150, 250, 350, 450], "gas_pressure_Pa": 10, "log10_collisions_with_a_site_per_second": [4.1, 4.1, 4.0, 4.0], "the_whole_molecule": {"vibrations": "calculated", "entropy_of_adsorption_J_per_mol_K_at_250_C_and_1_bar": -292, "desorption": {"log10_prefactor_per_second_at_250_C": 23.1, "arrhenius_activation_energy_eV_at_250_C": {"r²SCAN+rVV10": 2.2, "rev-vdW-DF2": 1.57, "optB88-vdW": 2.02, "HSE06-D3(BJ)": 2.24, "ωB97M-V": 2.37}, "log10_rate_constant_per_second": {"r²SCAN+rVV10": [-3.1, 1.9, 5.3, 7.7], "rev-vdW-DF2": [4.4, 8.0, 10.4, 12.1], "optB88-vdW": [-1.0, 3.6, 6.7, 9.0], "HSE06-D3(BJ)": [-3.7, 1.5, 4.9, 7.4], "ωB97M-V": [-5.2, 0.3, 3.9, 6.5], "spread": [9.6, 7.7, 6.5, 5.6]}}, "log10_share_of_sites_taken_if_it_did_not_react": {"r²SCAN+rVV10": [0.0, 0.0, -1.3, -3.7], "rev-vdW-DF2": [-0.4, -3.9, -6.3, -8.1], "optB88-vdW": [0.0, -0.1, -2.7, -5.0], "HSE06-D3(BJ)": [0.0, 0.0, -0.9, -3.4], "ωB97M-V": [0.0, 0.0, -0.2, -2.5], "spread": [0.4, 3.9, 6.1, 5.6]}}, "reactions": [{"equation": "HfCp(NMe₂)₃ → Hf(C₅H₅)(NMe₂)₂* + NMe₂*", "note": "No barrier was found on the path to its product. By r²SCAN+rVV10 at 350 °C its product mostly falls back, so its rate rests on the assumed further step, and would be higher if that is quicker.", "vibrations": "calculated", "log10_rate_of_first_reaching_its_product_per_site_per_second": {"r²SCAN+rVV10": [4.1, 4.1, 4.0, 4.0], "rev-vdW-DF2": [4.1, 4.1, 4.0, 4.0], "optB88-vdW": [4.1, 4.1, 4.0, 4.0], "HSE06-D3(BJ)": [4.1, 4.1, 4.0, 4.0], "ωB97M-V": [4.1, 4.1, 4.0, 4.0], "spread": [0.0, 0.0, 0.0, 0.0]}, "log10_rate_per_site_per_second_if_it_were_the_only_reaction": {"r²SCAN+rVV10": [4.1, 4.1, 2.2, -0.4], "rev-vdW-DF2": [4.1, 0.8, -2.0, -4.1], "optB88-vdW": [4.1, 4.0, 1.6, -1.0], "HSE06-D3(BJ)": [4.1, 4.1, 3.1, 0.4], "ωB97M-V": [4.1, 4.1, 3.2, 0.5], "spread": [0.0, 3.3, 5.2, 4.6]}}, {"equation": "F* + HfCp(NMe₂)₃ → NMe₂* + Hf(C₅H₅)F(NMe₂)₂", "vibrations": "calculated", "over_its_transition_state_from_the_bound_molecule": {"log10_prefactor_per_second_at_250_C": 15.0, "arrhenius_activation_energy_eV_at_250_C": {"r²SCAN+rVV10": 1.07, "rev-vdW-DF2": 0.75, "optB88-vdW": 0.84, "HSE06-D3(BJ)": 1.05, "ωB97M-V": 1.15}, "log10_rate_constant_per_second": {"r²SCAN+rVV10": [2.3, 4.7, 6.4, 7.6], "rev-vdW-DF2": [6.1, 7.8, 9.0, 9.8], "optB88-vdW": [5.1, 7.0, 8.3, 9.2], "HSE06-D3(BJ)": [2.5, 4.9, 6.5, 7.7], "ωB97M-V": [1.4, 4.0, 5.8, 7.1], "spread": [4.7, 3.8, 3.2, 2.7]}}, "log10_reverse_rate_constant_per_second": {"r²SCAN+rVV10": [7.6, 8.5, 9.2, 9.6], "rev-vdW-DF2": [8.5, 9.3, 9.8, 10.1], "optB88-vdW": [7.4, 8.4, 9.0, 9.5], "HSE06-D3(BJ)": [6.5, 7.6, 8.4, 9.0], "ωB97M-V": [6.5, 7.6, 8.4, 9.0], "spread": [2.0, 1.7, 1.4, 1.1]}, "desorption_of_its_by_product": {"log10_prefactor_per_second_at_250_C": 20.3, "arrhenius_activation_energy_eV_at_250_C": {"r²SCAN+rVV10": 1.32, "rev-vdW-DF2": 0.98, "optB88-vdW": 1.41, "HSE06-D3(BJ)": 1.48, "ωB97M-V": 1.53}, "log10_rate_constant_per_second": {"r²SCAN+rVV10": [4.5, 7.6, 9.6, 11.0], "rev-vdW-DF2": [8.6, 10.9, 12.4, "at once"], "optB88-vdW": [3.5, 6.7, 8.9, 10.4], "HSE06-D3(BJ)": [2.7, 6.1, 8.3, 10.0], "ωB97M-V": [2.1, 5.6, 7.9, 9.6], "spread": [6.5, 5.3, 4.5, null]}}, "log10_chance_that_a_colliding_molecule_reacts_before_it_leaves": {"r²SCAN+rVV10": [0.0, 0.0, 0.0, -0.4], "rev-vdW-DF2": [0.0, -0.4, -1.4, -2.3], "optB88-vdW": [0.0, 0.0, 0.0, -0.2], "HSE06-D3(BJ)": [0.0, 0.0, 0.0, -0.2], "ωB97M-V": [0.0, 0.0, 0.0, -0.1], "spread": [0.0, 0.4, 1.4, 2.2]}, "log10_rate_per_site_per_second_if_it_were_the_only_reaction": {"r²SCAN+rVV10": [-0.8, 3.5, 4.0, 3.6], "rev-vdW-DF2": [4.1, 3.7, 2.6, 1.7], "optB88-vdW": [1.2, 4.0, 4.0, 3.8], "HSE06-D3(BJ)": [-1.3, 3.2, 4.0, 3.8], "ωB97M-V": [-3.1, 1.9, 4.0, 3.9], "spread": [7.2, 2.1, 1.4, 2.2]}}]}, "run_times": ["placing of the adsorbate's starts, by geometry alone: 8 s on 4 vCPUs (Intel Xeon).", "relaxations with a learned potential, and not DFT, 2 runs (135 atoms): 2 to 57 s each on one shared H100.", "anneals by molecular dynamics, and relaxations with a learned potential, and not DFT, 4 runs (105 to 135 atoms): 37 to 77 s each on one shared H100.", "search for poses with the learned potential PET-MAD-S 1.6.0 and D3 (135 atoms): 1,810 s on 16 vCPUs (AMD EPYC).", "r²SCAN+rVV10 relaxation, with the learned potential PET-MAD choosing the steps, 15 runs (97 to 135 atoms): 45 to 377 s each on 16 vCPUs (AMD EPYC, Intel Xeon).", "r²SCAN+rVV10 single point, with a search for lower electronic states, 20 runs (97 to 135 atoms): 104 to 478 s each on 16 vCPUs (AMD EPYC, Intel Xeon).", "r²SCAN+rVV10 relaxation of a molecule in the DFT code, with the learned potential PET-MAD choosing the steps, 2 runs (30 to 38 atoms): 48 to 128 s each on 16 vCPUs (AMD EPYC, Intel Xeon).", "r²SCAN+rVV10 single point of a molecule in the DFT code, with a search for lower electronic states, 2 runs (30 to 38 atoms): 49 to 84 s each on 16 vCPUs (AMD EPYC).", "search for the step's paths with the learned potential PET-MAD and D3(BJ), 2 runs (135 atoms): 5,033 to 5,287 s each on 16 vCPUs (AMD EPYC, Intel Xeon).", "first guesses at the step's saddles with the learned potential PET-MAD and D3(BJ), 2 runs (135 atoms): 822 to 1,041 s each on 16 vCPUs (AMD EPYC).", "searches for saddles and their ends with a learned potential, and not DFT, 6 runs (135 atoms): 28 to 490 s each on one shared H100.", "turning groups about their bonds, with no energies, 2 runs: 2 to 3 s each on 4 vCPUs (Intel Xeon).", "checks of the proposed structures with the learned potential PET-MAD and D3(BJ), 2 runs (135 atoms): 470 to 1,688 s each on 8 vCPUs (Intel Xeon).", "r²SCAN+rVV10 search for saddles and their ends in the DFT code, with the learned potential PET-MAD choosing the steps, 3 runs (135 atoms): 2,839 to 11,816 s each on 32 vCPUs (AMD EPYC, Intel Xeon).", "rev-vdW-DF2 single point, with a search for lower electronic states, 3 runs (97 to 135 atoms): 103 to 181 s each on 16 vCPUs (Intel Xeon).", "optB88-vdW single point, with a search for lower electronic states, 3 runs (97 to 135 atoms): 63 to 342 s each on 16 vCPUs (AMD EPYC, Intel Xeon).", "HSE06-D3(BJ) single point, with a search for lower electronic states, 2 runs (135 atoms): 893 to 1,738 s each on 16 vCPUs (AMD EPYC, Intel Xeon).", "ωB97M-V single point, with a search for lower electronic states, 2 runs (135 atoms): 2,330 to 3,764 s each on 16 vCPUs (AMD EPYC, Intel Xeon).", "rev-vdW-DF2 single point of a molecule in the DFT code, with a search for lower electronic states, 2 runs (30 to 38 atoms): 26 to 29 s each on 16 vCPUs (AMD EPYC).", "optB88-vdW single point of a molecule in the DFT code, with a search for lower electronic states, 2 runs (30 to 38 atoms): 30 to 33 s each on 16 vCPUs (AMD EPYC).", "HSE06-D3(BJ) single point of a molecule in the DFT code, with a search for lower electronic states (38 atoms): 21 s on one H100.", "ωB97M-V single point of a molecule in the DFT code, with a search for lower electronic states, 2 runs (30 to 38 atoms): 211 to 228 s each on 16 vCPUs (AMD EPYC).", "HSE06-D3(BJ) single point, with a search for lower electronic states (97 atoms): 26 s on one H200.", "ωB97M-V single point, with a search for lower electronic states (97 atoms): 55 s on one H200.", "rev-vdW-DF2 single points on 2 structures in the DFT code, with a search for lower electronic states (135 atoms): 170 s on 16 vCPUs (AMD EPYC).", "optB88-vdW single points on 2 structures in the DFT code, with a search for lower electronic states (135 atoms): 374 s on 16 vCPUs (Intel Xeon).", "HSE06-D3(BJ) single points on 2 structures in the DFT code, with a search for lower electronic states (135 atoms): 2,362 s on 16 vCPUs (Intel Xeon).", "ωB97M-V single points on 2 structures in the DFT code, with a search for lower electronic states (135 atoms): 5,098 s on 16 vCPUs (AMD EPYC).", "HSE06-D3(BJ) single point of a molecule in the DFT code, with a search for lower electronic states (30 atoms): 225 s on 16 vCPUs (Intel Xeon).", "rev-vdW-DF2 single points on 4 structures in the DFT code, with a search for lower electronic states (135 atoms): 358 s on 16 vCPUs (Intel Xeon).", "optB88-vdW single points on 4 structures in the DFT code, with a search for lower electronic states (135 atoms): 321 s on 16 vCPUs (AMD EPYC).", "HSE06-D3(BJ) single points on 4 structures in the DFT code, with a search for lower electronic states (135 atoms): 6,327 s on 16 vCPUs (Intel Xeon).", "ωB97M-V single points on 4 structures in the DFT code, with a search for lower electronic states (135 atoms): 8,559 s on 16 vCPUs (AMD EPYC).", "rev-vdW-DF2 single points on 3 structures in the DFT code, with a search for lower electronic states (135 atoms): 491 s on 16 vCPUs (Intel Xeon).", "optB88-vdW single points on 3 structures in the DFT code, with a search for lower electronic states (135 atoms): 507 s on 16 vCPUs (Intel Xeon).", "HSE06-D3(BJ) single points on 3 structures in the DFT code, with a search for lower electronic states (135 atoms): 3,843 s on 16 vCPUs (Intel Xeon).", "ωB97M-V single points on 3 structures in the DFT code, with a search for lower electronic states (135 atoms): 8,164 s on 16 vCPUs (AMD EPYC).", "r²SCAN+rVV10 force constants by finite differences in the DFT code, 18 runs (30 to 135 atoms): 180 to 5,588 s each on 16 vCPUs (AMD EPYC, Intel Xeon).", "r²SCAN+rVV10 force constants by finite differences in the DFT code (97 atoms): 91 s on 32 vCPUs (AMD EPYC)."]}